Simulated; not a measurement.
{"formula": "MnCr2S4", "space_group": "Fd-3m", "property": "sound speeds, the Debye temperature, and rough estimates of the thermal conductivity", "method": {"name": "Christoffel's equation for sound, starting from the crystal as relaxed in OFR2", "program": "VASP 6.6.1", "in_general": "The elastic constants, from strained cells in the ground state's own method, give the speeds and the Debye temperature. Cahill's model gives the conductivity of a glass, and Slack's formula a rough one for the crystal, with no scattering calculated and the anharmonicity guessed from Poisson's ratio. In our test on 51 measured crystals, with r²SCAN's elastic constants, Slack's was typically off by a factor of 2.6, either way. The ground state's own program gives the stresses. Our own scripts fit the elastic constants to them, and apply the published formulas."}, "structure": {"origin_choice": 2, "cell": {"a": 9.975}, "sites": [["Mn", "8a", 0.125, 0.125, 0.125], ["Cr", "16d", 0.5, 0.5, 0.5], ["S", "32e", 0.2609, 0.2609, 0.2609]], "relaxed_in": "OFR2", "starting_structure": "a measured one from the Crystallography Open Database"}, "values": {"longitudinal_sound_speed_of_a_polycrystal_in_km/s": null, "shear_sound_speed_of_a_polycrystal_in_km/s": null, "Debye_mean_of_the_sound_speeds_in_km/s": null, "highest_sound_speed_in_any_direction_in_km/s": null, "lowest_sound_speed_in_any_direction_in_km/s": null, "acoustic_impedance_of_a_polycrystal_in_MRayl": null, "Debye_temperature_from_the_elastic_constants_in_K": null, "least_lattice_thermal_conductivity_at_300_K_by_Cahill's_model_in_W/(m_K)": null, "lattice_thermal_conductivity_at_300_K_by_Slack's_formula_in_W/(m_K)": null}, "notes_on_the_results": {"notes": ["Sound, from the elastic constants by VASP's OFR2: not settled. A strained cell lies 0.3 meV per atom lower than it would if its stress were linear in the strain, so the stresses give no reliable elastic constants. That can happen where a strain lets an open shell's orbitals or spins settle into another state, or where the crystal is near an instability."]}, "run_times": {"this_calculation": ["The learned potential PET-OMat, finite-difference Hessian to precondition DFT's relaxation, 3 runs (14 atoms): 9 to 10 s each on 4 vCPUs (AMD EPYC), summing to 29 s.", "VASP, OFR2 relaxation in a fixed cell for the elastic constants, 2 runs (14 atoms, 6×6×6 k-mesh, spin-polarised): 46 min (3 steps) and 51 min (4 steps) on 32 vCPUs (AMD EPYC).", "VASP, OFR2 relaxation in a fixed cell for the elastic constants (14 atoms, 6×6×6 k-mesh, spin-polarised, 2 steps): 20 min on 16 vCPUs (AMD EPYC).", "Together these used 57 vCPU-hours."]}}